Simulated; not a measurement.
{"formula": "SiC", "space_group": "R3m", "property": "band gap under pressure", "method": {"name": "r²SCAN, from cells of slightly less and more volume with the shape and atoms relaxed, at 0 K", "program": "our DFT code", "known_error": "In our tests of r²SCAN on nine mostly stiff crystals without moments, the gap's dE/d ln V was on average 1.0 eV from the measured one and its dE/dP 7 meV per GPa, though a soft crystal's error per GPa can be many times that."}, "notes": ["The remaining notes are on the crystal's structure and ground state.", "The gap in r²SCAN is typically 20 to 30% too narrow, by our tests."], "caution": "Some of these results are doubtful; see the notes after them.", "values": {"gap_slope_with_pressure_meV_per_GPa": 0.9, "gap_slope_with_log_volume_eV": -0.21, "least_direct_gap_slope_with_log_volume_eV": -0.46, "hydrostatic_bulk_modulus_GPa": 228}, "measured": ["Measured on SiC (β (3C), F-43m): bulk modulus 225 GPa (298 K, from elastic constants).", "Measured on SiC (β, F-43m): bulk modulus 220 GPa.", "Measured on SiC (phase not stated): bulk modulus 210 GPa (polycrystal, 298 K).", "Measured on SiC (3C, F-43m): pressure slope of the gap -3.4 meV/GPa (from re-analysis of measured pressure data).", "Measured on SiC (3C, F-43m): pressure slope of the gap -3.4 meV/GPa (indirect gap, linear coefficient, optical absorption).", "Measured on SiC (3C, F-43m): pressure slope of the gap -4 meV/GPa (indirect gap, initial slope at zero pressure, corrected for TO(X) phonon shift, optical absorption)."], "structure": {"cell": {"a": 3.078, "c": 128.457}, "sites": [["Si", "3a", 0, 0, 0], ["Si", "3a", 0, 0, 0.0392], ["Si", "3a", 0, 0, 0.0784], ["Si", "3a", 0, 0, 0.1177], ["Si", "3a", 0, 0, 0.1569], ["Si", "3a", 0, 0, 0.1961], ["Si", "3a", 0, 0, 0.2353], ["Si", "3a", 0, 0, 0.2745], ["Si", "3a", 0, 0, 0.3138], ["Si", "3a", 0, 0, 0.3922], ["Si", "3a", 0, 0, 0.4706], ["Si", "3a", 0, 0, 0.549], ["Si", "3a", 0, 0, 0.6275], ["Si", "3a", 0, 0, 0.6863], ["Si", "3a", 0, 0, 0.7647], ["Si", "3a", 0, 0, 0.8432], ["Si", "3a", 0, 0, 0.9216], ["C", "3a", 0, 0, 0.0147], ["C", "3a", 0, 0, 0.0539], ["C", "3a", 0, 0, 0.0931], ["C", "3a", 0, 0, 0.1324], ["C", "3a", 0, 0, 0.1716], ["C", "3a", 0, 0, 0.2108], ["C", "3a", 0, 0, 0.25], ["C", "3a", 0, 0, 0.2892], ["C", "3a", 0, 0, 0.3285], ["C", "3a", 0, 0, 0.4069], ["C", "3a", 0, 0, 0.4854], ["C", "3a", 0, 0, 0.5638], ["C", "3a", 0, 0, 0.6422], ["C", "3a", 0, 0, 0.701], ["C", "3a", 0, 0, 0.7795], ["C", "3a", 0, 0, 0.8579], ["C", "3a", 0, 0, 0.9363]], "relaxed_in": "r²SCAN", "starting_structure": "a measured one from the Crystallography Open Database"}, "ground_state": {"method": "r²SCAN", "program": "our DFT code", "energy_above_hull_meV_per_atom": 0, "band_gap_eV": 2.41, "magnetic_order": "none"}, "notes_on_the_results": {"notes": ["With 2% less and more volume (steps of 0.02 in ln V), and the shape and atoms relaxed, the pressure changes by +4.73 and −4.38 GPa, which is a bulk modulus of 228 GPa. Each 1% of volume changes a by 0.33% and c by 0.33%.", "The r²SCAN gap changes by +4 meV when squeezed and by −4 meV when stretched, so dE/d ln V is −0.21 eV and dE/dP is 0.9 meV per GPa.", "The least direct gap changes by +9 meV when squeezed and by −10 meV when stretched, so its dE/d ln V is −0.46 eV and its dE/dP is 2.0 meV per GPa.", "A slope of under 1 eV in the volume is within the method's error, so even its sign is unsure.", "The remaining notes are on the crystal's structure and ground state.", "Another structure of this formula is level with the crystal within the error of its estimate. The estimate rests on a stored DFT result in VASP's r²SCAN, shifted by a fit to the scale of our DFT code's r²SCAN. Only the shift depends on a structure that a learned potential relaxed."]}, "run_times": {"this_property": ["Our DFT code, r²SCAN relaxation in a fixed cell, 5 runs (34 atoms, 169 k-points): from 15 s (2 steps) to 26 s (3 steps) on 16 vCPUs (AMD EPYC), summing to 99 s.", "Our DFT code, r²SCAN single point with band energies, 3 runs (34 atoms, 64 k-points, bands at 20 k-points): 11 s each on 16 vCPUs (AMD EPYC), summing to 33 s.", "Together these used 35 vCPU-minutes."]}}